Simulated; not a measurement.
{"formula": "C9H14N2O2S", "space_group": "P-1", "property": "Bader charges", "method": {"name": "r²SCAN+rVV10, with Bader's analysis of the density", "program": "our DFT code", "known_error": "In our tests on over 100 crystals, our DFT code's and VASP's mean charges of an element differed by 0.01 e in the median, and by about 0.3 e at most, in perchlorates, where our DFT code's match a calculation with all the electrons."}, "notes": ["Sites are numbered by element in the order of the structure's list, and are given only where an element's atoms differ by 0.05 e or more.", "A Bader charge is not an oxidation state: in a salt it's usually smaller, and in an alloy it also counts how the atoms share the space.", "Our own script averages the atoms' charges, and gives any maximum of the density on a bond between two like atoms of a non-metal or metalloid to those atoms.", "The remaining notes are on the crystal's structure and ground state.", "In a crystal of molecules, the gap in r²SCAN+rVV10 was typically 35 to 45% narrower than by G₀W₀ in our tests."], "structure": {"cell": {"a": 7.228, "b": 7.491, "c": 10.176, "alpha": 87.11, "beta": 70.86, "gamma": 72.56}, "sites": [["C", "2i", 0.0572, 0.2837, 0.3964], ["C", "2i", 0.1028, 0.1019, 0.8418], ["C", "2i", 0.1401, 0.7219, 0.5663], ["C", "2i", 0.1699, 0.6055, 0.7881], ["C", "2i", 0.1685, 0.3198, 0.2486], ["C", "2i", 0.1808, 0.2497, 0.4874], ["C", "2i", 0.2274, 0.1468, 0.7011], ["C", "2i", 0.2662, 0.7711, 0.4296], ["C", "2i", 0.3252, 0.1425, 0.1658], ["H", "2i", 0.0326, 0.7802, 0.1096], ["H", "2i", 0.0532, 0.9799, 0.8349], ["H", "2i", 0.0811, 0.4541, 0.0818], ["H", "2i", 0.1781, 0.8941, 0.3914], ["H", "2i", 0.1968, 0.0699, 0.9098], ["H", "2i", 0.2509, 0.0371, 0.1604], ["H", "2i", 0.2509, 0.4206, 0.2493], ["H", "2i", 0.2851, 0.2632, 0.7089], ["H", "2i", 0.3179, 0.6569, 0.3508], ["H", "2i", 0.3582, 0.027, 0.6481], ["H", "2i", 0.3903, 0.6825, 0.6337], ["H", "2i", 0.4019, 0.1765, 0.0602], ["H", "2i", 0.4017, 0.7957, 0.4402], ["H", "2i", 0.4414, 0.0843, 0.2154], ["O", "2i", 0.0953, 0.198, 0.6156], ["O", "2i", 0.3554, 0.2646, 0.4494], ["N", "2i", 0.0201, 0.4048, 0.1768], ["N", "2i", 0.2436, 0.6762, 0.6615], ["S", "2i", 0.3225, 0.5313, 0.8869]], "relaxed_in": "r²SCAN+rVV10", "starting_structure": "a measured one from the Crystallography Open Database"}, "values": {"mean_charges_e": {"C": 0.4, "H": 0.11, "O": -1.2, "N": -1.31, "S": -0.05}, "charges_of_unlike_sites_e": {"C1": 0.02, "C2": -0.01, "C3": 0.42, "C4": 0.8, "C5": 0.4, "C6": 1.57, "C7": 0.43, "C8": -0.02, "C9": -0.03, "H1": 0.04, "H2": 0.01, "H3": 0.47, "H4": 0.07, "H5": 0.03, "H6": 0.01, "H7": 0.06, "H8": 0.05, "H9": 0.08, "H10": 0.05, "H11": 0.51, "H12": 0.03, "H13": 0.06, "H14": 0.03, "O1": -1.15, "O2": -1.26}, "mean_basin_volumes_Å3": {"C": 8.2, "H": 5.8, "O": 14.7, "N": 12.9, "S": 33.1}}, "ground_state": {"method": "r²SCAN+rVV10", "program": "our DFT code", "energy_above_hull_meV_per_atom": 143, "magnetic_order": "none"}, "notes_on_the_results": {"notes": ["The remaining notes are on the crystal's structure and ground state.", "Its volume ends 5% smaller than in the measured structure from which it began. The calculation leaves out thermal and zero-point expansion."]}, "run_times": {"this_property": ["Our DFT code, r²SCAN+rVV10 single point with Bader charges (56 atoms, 80 k-points): 33 s on 16 vCPUs (AMD EPYC)."]}}